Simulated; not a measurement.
{"formula": "Mg2B2O5", "space_group": "P2_1/c", "property": "orbital make-up of the electronic states", "method": {"name": "r²SCAN, with Löwdin's projections of the states", "program": "our DFT code", "known_error": "In our tests on 61 crystals, our DFT code and VASP agreed within 0.05 eV on a centre and 1 point on a share nine times in ten, but another choice of orbitals often changes a share by 10 to 60% of itself, and typically moves a centre by 0.1 eV, or by 0.3 for an early metal's d and 0.7 for a metal's p."}, "notes": ["Our DFT code projects the states on free atoms' orbitals, made orthogonal by Löwdin's method, and our own script averages over energy, so counts and shares are approximate.", "A shell's centre is the mean energy of the middle 80% of its filled states, over all its element's atoms, and its marks are the means around their 10% and 90% points. Its count includes its share of the bonds, so a formally empty shell has one too.", "What a shell has below the lowest energy that is counted, as in the 2s bands of N, O and F, is left out, so its count can be short.", "Energies are from the valence-band top, and states are counted down to −12 eV. A shell may have gaps between its marks, so its centre is a mean and needn't be a level. Weight in a distant band can pull a mark far out, and the centre too.", "The shares of the highest filled and the lowest empty state are means over any states that are degenerate with them. Those within 0.3 eV can differ, since a flatter band nearby can outweigh that state.", "The remaining notes are on the crystal's structure and ground state.", "The gap in r²SCAN is typically 20 to 30% too narrow, by our tests."], "caution": "Some of these results are doubtful; see the notes after them.", "values": {"filled_shells": {"B 2p": {"electrons_per_atom": 1.1, "centre_eV": -4.55, "lower_mark_eV": -7.2, "upper_mark_eV": -2.4}, "O 2p": {"electrons_per_atom": 5.1, "centre_eV": -2.73, "lower_mark_eV": -6.1, "upper_mark_eV": -0.5}}, "shares_within_0.3_eV_of_the_valence_band_top_percent": {"O 2p": 97, "B 2p": 1, "the rest": 2}, "shares_within_0.3_eV_of_the_conduction_band_bottom_percent": {"O 2p": 2, "B 2p": 1, "the rest": 97}, "shares_of_the_highest_filled_state_percent": {"O 2p": 97, "B 2p": 1, "the rest": 2}, "shares_of_the_lowest_empty_state_percent": {"the rest": 100}}, "structure": {"cell": {"a": 9.19, "b": 3.112, "c": 12.324, "beta": 104.39}, "sites": [["Mg", "4e", 0.1026, 0.2138, 0.1863], ["Mg", "4e", 0.3546, 0.707, 0.1049], ["B", "4e", 0.1693, 0.1531, 0.4396], ["B", "4e", 0.3569, 0.7254, 0.8407], ["O", "4e", 0.0538, 0.213, 0.3478], ["O", "4e", 0.1801, 0.2218, 0.0465], ["O", "4e", 0.2584, 0.7242, 0.2384], ["O", "4e", 0.3004, 0.5744, 0.9307], ["O", "4e", 0.4952, 0.198, 0.1374]], "relaxed_in": "r²SCAN", "starting_structure": "a measured one from the Crystallography Open Database"}, "ground_state": {"method": "r²SCAN", "program": "our DFT code", "energy_above_hull_meV_per_atom": 0, "magnetic_order": "none"}, "notes_on_the_results": {"notes": ["The rest of the states lies in shells that aren't named, such as most elements' outer s, or in no orbital, as between the atoms. At the conduction-band bottom it is so large that the named shells are a poor description. Most metals' empty p shells aren't projected on, so their neighbours' counts and shares take in part of that weight."]}, "run_times": {"this_property": ["Our DFT code, r²SCAN single point with density of states (36 atoms, 72 k-points, 630-point k-mesh for the density of states): 57 s on 16 vCPUs (AMD EPYC)."]}}